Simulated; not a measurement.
{"formula": "Bi2(SeO4)(TeO3)2", "space_group": "C2/c", "property": "phonon spectrum", "method": {"name": "harmonic phonons by finite displacements in r²SCAN", "program": "The DFT code for the forces and phonopy 4.13 for the interpolation, with our own scripts for the force constants and sums", "known_error": "In our tests of r²SCAN on insulators without moments, the highest optical frequency at Γ, without any longitudinal shift, was typically 1.3% from the measured one (91 crystals) and the entropy at 298 K 1.2% (62), with nine in ten within about 6 and 4%, but one soft polar mode was 30% too low."}, "notes": ["The force constants are from frozen waves at 6 distinct wavevectors, on a superlattice that is at least 15 Å across.", "The LO–TO splitting is from Born charges and ε∞ found by perturbation theory with r²SCAN.", "The optical frequencies at Γ are without the shift of the longitudinal modes.", "The sums over the modes are given whether or not the crystal survives to each temperature, and leave out anharmonicity and thermal expansion.", "An instability between the calculated wavevectors could be missed, as could a weak one to a uniform strain.", "The Debye temperature is that of a Debye spectrum with the same mean frequency, and can lie far from the usual one, which rests on the sound waves.", "The dispersion's lines are in the reciprocal axes of the conventional cell, and run from Γ up to the wave that doubles the primitive cell. A point with * is interpolated, which is least sure for the lowest branches, and can make a real mode imaginary. At ζ = 0 the longitudinal modes have their shift for that direction.", "Wavevectors q are in the reciprocal axes of the conventional cell.", "The vibrations are calculated without spin–orbit coupling, which can shift them with such heavy atoms.", "The remaining notes are on the crystal's structure and ground state.", "With spin–orbit coupling a gap in r²SCAN is usually too narrow, so it needn't be nearer the real one than the gap without."], "caution": "The crystal's structure or ground state is in some doubt; see the notes after the results.", "values": {"has_imaginary_modes": false, "highest_frequency_cm-1": 895, "optical_frequencies_at_gamma_cm-1": [37, 47, 47, 51, 61, 62, 67, 72, 73, 76, 79, 80, 89, 90, 90, 97, 106, 108, 108, 108, 112, 126, 132, 135, 137, 139, 139, 150, 154, 156, 158, 168, 172, 177, 179, 190, 202, 220, 236, 236, 242, 242, 257, 258, 274, 292, 292, 335, 336, 338, 351, 353, 358, 370, 379, 379, 383, 385, 393, 394, 397, 420, 437, 445, 450, 461, 461, 601, 614, 632, 652, 657, 673, 691, 710, 738, 753, 757, 759, 829, 831, 833, 840, 842, 843, 864, 865], "highest_longitudinal_frequency_at_gamma_cm-1": 895, "frequencies_at_zone_boundary_cm-1": {"q = (1, 0, 0)": [22, 32, 41, 44, 51, 53, 56, 57, 58, 58, 58, 65, 79, 80, 81, 88, 96, 103, 105, 106, 108, 114, 116, 119, 122, 129, 136, 138, 139, 140, 145, 150, 156, 164, 164, 170, 175, 188, 197, 206, 224, 229, 236, 242, 242, 254, 255, 281, 293, 294, 338, 342, 345, 350, 355, 356, 372, 377, 380, 381, 386, 397, 399, 413, 433, 434, 448, 454, 460, 471, 600, 616, 631, 652, 659, 680, 689, 709, 750, 752, 764, 768, 831, 832, 833, 840, 842, 846, 863, 895], "q = (1/2, 1/2, 0)": [28, 31, 38, 39, 47, 48, 49, 53, 65, 67, 69, 73, 76, 77, 80, 83, 87, 90, 102, 103, 108, 110, 119, 125, 125, 130, 132, 135, 142, 143, 146, 151, 162, 162, 162, 174, 180, 182, 192, 192, 228, 232, 240, 243, 251, 255, 268, 271, 287, 294, 337, 342, 344, 351, 357, 358, 376, 378, 383, 383, 384, 395, 400, 403, 427, 436, 447, 448, 456, 456, 619, 621, 653, 653, 665, 682, 697, 698, 748, 754, 757, 763, 829, 834, 838, 839, 841, 854, 861, 880], "q = (1, 0, 1/2)": [35, 35, 44, 44, 50, 50, 57, 57, 62, 62, 72, 72, 76, 76, 82, 82, 100, 100, 101, 101, 108, 108, 119, 119, 128, 128, 133, 133, 140, 140, 148, 148, 160, 160, 171, 171, 187, 187, 188, 188, 215, 215, 242, 242, 250, 250, 268, 268, 292, 292, 334, 334, 346, 346, 360, 360, 376, 376, 380, 380, 393, 393, 401, 401, 437, 437, 450, 450, 474, 474, 605, 605, 652, 652, 668, 668, 711, 711, 751, 751, 758, 758, 832, 832, 839, 839, 849, 849, 869, 869], "q = (0, 0, 1/2)": [38, 38, 41, 41, 50, 50, 59, 59, 65, 65, 69, 69, 72, 72, 85, 85, 92, 92, 102, 102, 113, 113, 123, 123, 130, 130, 133, 133, 139, 139, 146, 146, 157, 157, 175, 175, 182, 182, 190, 190, 216, 216, 241, 241, 247, 247, 265, 265, 293, 293, 337, 337, 348, 348, 360, 360, 376, 376, 384, 384, 386, 386, 410, 410, 438, 438, 452, 452, 469, 469, 605, 605, 649, 649, 668, 668, 724, 724, 746, 746, 766, 766, 832, 832, 841, 841, 843, 843, 871, 871], "q = (1/2, 1/2, 1/2)": [38, 38, 41, 41, 44, 48, 53, 57, 57, 58, 65, 73, 75, 76, 84, 87, 90, 96, 98, 100, 115, 116, 120, 121, 128, 132, 136, 139, 139, 143, 146, 147, 154, 154, 170, 172, 182, 186, 187, 188, 224, 226, 237, 243, 251, 253, 261, 264, 290, 291, 334, 340, 347, 348, 360, 363, 370, 378, 381, 383, 385, 396, 407, 407, 431, 438, 453, 453, 457, 464, 620, 624, 645, 646, 659, 659, 712, 728, 748, 750, 759, 761, 830, 831, 839, 841, 846, 846, 867, 873]}, "dispersion_cm-1": {"(ζ, 0, 0)": {"ζ = 0": [0, 0, 0, 37, 47, 48, 51, 61, 62, 67, 72, 73, 76, 79, 80, 90, 91, 91, 106, 108, 108, 108, 112, 126, 132, 135, 137, 139, 139, 147, 150, 154, 156, 158, 168, 172, 179, 182, 190, 202, 220, 236, 238, 242, 242, 257, 258, 274, 292, 292, 336, 338, 351, 351, 353, 358, 371, 379, 383, 385, 385, 393, 394, 397, 437, 445, 448, 450, 461, 471, 601, 616, 632, 652, 657, 677, 691, 710, 753, 757, 759, 764, 831, 833, 833, 840, 842, 843, 864, 895], "ζ = 1/2*": [12, 20, 35, 39, 47, 50, 52, 58, 58, 63, 67, 70, 77, 78, 79, 88, 95, 99, 105, 107, 109, 111, 114, 121, 130, 134, 135, 137, 139, 144, 148, 152, 156, 162, 167, 169, 176, 189, 191, 204, 221, 235, 235, 242, 242, 255, 257, 278, 293, 293, 337, 340, 345, 352, 355, 356, 374, 376, 381, 383, 386, 395, 397, 405, 435, 440, 448, 452, 461, 471, 601, 616, 631, 652, 658, 678, 690, 709, 751, 755, 761, 766, 831, 832, 833, 840, 842, 845, 863, 895], "ζ = 1": [22, 32, 41, 44, 51, 53, 56, 57, 58, 58, 58, 65, 79, 80, 81, 88, 96, 103, 105, 106, 108, 114, 116, 119, 122, 129, 136, 138, 139, 140, 145, 150, 156, 164, 164, 170, 175, 188, 197, 206, 224, 229, 236, 242, 242, 254, 255, 281, 293, 294, 338, 342, 345, 350, 355, 356, 372, 377, 380, 381, 386, 397, 399, 413, 433, 434, 448, 454, 460, 471, 600, 616, 631, 652, 659, 680, 689, 709, 750, 752, 764, 768, 831, 832, 833, 840, 842, 846, 863, 895]}, "(0, ζ, 0)": {"ζ = 0": [0, 0, 0, 41, 47, 47, 51, 61, 62, 69, 72, 73, 76, 79, 80, 89, 90, 97, 104, 108, 108, 109, 109, 112, 126, 132, 135, 137, 139, 144, 150, 154, 156, 160, 171, 172, 177, 179, 191, 202, 220, 236, 237, 242, 244, 257, 258, 274, 292, 292, 335, 338, 351, 353, 358, 360, 370, 379, 379, 384, 385, 394, 397, 403, 420, 437, 445, 450, 461, 461, 614, 632, 652, 657, 673, 681, 691, 711, 738, 756, 757, 759, 829, 831, 834, 840, 842, 864, 865, 870], "ζ = 1/2*": [24, 30, 33, 42, 50, 50, 52, 56, 58, 67, 69, 72, 77, 80, 80, 85, 88, 89, 101, 104, 106, 116, 118, 119, 128, 130, 132, 135, 141, 144, 148, 150, 160, 161, 163, 174, 180, 183, 189, 195, 228, 232, 241, 242, 251, 254, 269, 270, 287, 294, 339, 339, 344, 352, 356, 361, 373, 378, 382, 383, 386, 397, 400, 404, 424, 440, 444, 448, 455, 457, 617, 623, 652, 653, 664, 687, 696, 698, 743, 756, 757, 763, 829, 834, 837, 840, 840, 854, 866, 875], "ζ = 1": [22, 32, 41, 44, 51, 53, 56, 57, 58, 58, 58, 65, 79, 80, 81, 88, 96, 103, 105, 106, 108, 114, 116, 119, 122, 129, 136, 138, 139, 140, 145, 150, 156, 164, 164, 170, 175, 188, 197, 206, 224, 229, 236, 242, 242, 254, 255, 281, 293, 294, 338, 342, 345, 350, 355, 356, 372, 377, 380, 381, 386, 397, 399, 413, 433, 434, 448, 454, 460, 471, 600, 616, 631, 652, 659, 680, 689, 709, 750, 752, 764, 768, 831, 832, 833, 840, 842, 846, 863, 895]}, "(0, 0, ζ)": {"ζ = 0": [0, 0, 0, 37, 47, 47, 51, 61, 62, 67, 72, 76, 77, 79, 80, 90, 90, 90, 106, 107, 108, 108, 112, 113, 126, 132, 137, 139, 139, 150, 153, 154, 156, 158, 168, 172, 179, 179, 190, 202, 220, 236, 238, 242, 242, 257, 258, 274, 292, 292, 336, 338, 349, 351, 353, 358, 376, 379, 383, 385, 393, 394, 397, 416, 421, 437, 445, 450, 461, 484, 601, 618, 632, 652, 657, 691, 710, 727, 753, 757, 759, 764, 831, 833, 840, 842, 842, 843, 864, 878], "ζ = 1/4*": [21, 22, 40, 41, 47, 48, 52, 56, 60, 68, 68, 73, 76, 78, 82, 87, 92, 95, 100, 108, 108, 112, 114, 120, 126, 132, 137, 137, 140, 143, 148, 153, 155, 158, 173, 173, 178, 181, 188, 198, 218, 228, 238, 243, 244, 252, 260, 272, 292, 293, 335, 343, 345, 345, 356, 362, 377, 380, 382, 384, 390, 390, 401, 415, 427, 443, 444, 453, 461, 480, 602, 612, 639, 655, 657, 681, 717, 726, 751, 751, 760, 768, 831, 833, 840, 841, 843, 844, 866, 876], "ζ = 1/2": [38, 38, 41, 41, 50, 50, 59, 59, 65, 65, 69, 69, 72, 72, 85, 85, 92, 92, 102, 102, 113, 113, 123, 123, 130, 130, 133, 133, 139, 139, 146, 146, 157, 157, 175, 175, 182, 182, 190, 190, 216, 216, 241, 241, 247, 247, 265, 265, 293, 293, 337, 337, 348, 348, 360, 360, 376, 376, 384, 384, 386, 386, 410, 410, 438, 438, 452, 452, 469, 469, 605, 605, 649, 649, 668, 668, 724, 724, 746, 746, 766, 766, 832, 832, 841, 841, 843, 843, 871, 871]}}, "density_of_states": {"bin_width_cm-1": 50, "percent_of_modes": [6, 14, 15, 9, 6, 6, 4, 10, 5, 3, 0, 0, 3, 4, 3, 3, 6, 3]}, "mean_frequency_cm-1": 331, "mean_frequency_by_element_cm-1": {"Bi": 97, "Te": 183, "Se": 325, "O": 408}, "debye_temperature_of_the_mean_frequency_K": 635, "widest_gap_cm-1": 93, "branch_groups": [{"branches": 40, "range_cm-1": [0, 206], "kinetic_energy_percent": {"O": 40, "Bi": 28, "Te": 24}}, {"branches": 8, "range_cm-1": [214, 281], "kinetic_energy_percent": {"O": 83, "Te": 12}}, {"branches": 2, "range_cm-1": [287, 295], "kinetic_energy_percent": {"O": 98}}, {"branches": 20, "range_cm-1": [333, 507], "kinetic_energy_percent": {"O": 89}}, {"branches": 12, "range_cm-1": [600, 772], "kinetic_energy_percent": {"O": 92}}, {"branches": 8, "range_cm-1": [828, 895], "kinetic_energy_percent": {"O": 84, "Se": 15}}], "zero_point_energy_meV_per_atom": 61.6, "vibrational_free_energy_meV_per_atom": {"50 K": 61, "100 K": 58, "200 K": 43, "298 K": 20, "600 K": -86, "1000 K": -283}, "vibrational_entropy_J_per_K_mol_atoms": {"50 K": 3.7, "100 K": 9.3, "200 K": 18.6, "298 K": 25.8, "600 K": 40.8, "1000 K": 53.0}, "isochoric_heat_capacity_J_per_K_mol_atoms": {"50 K": 5.7, "100 K": 10.6, "200 K": 16.3, "298 K": 19.4, "600 K": 23.1, "1000 K": 24.2}, "isochoric_specific_heat_at_298_K_J_per_g_K": 0.32, "mean_on_site_force_constant_N_per_m": {"Bi": 184, "Te": 465, "Se": 906, "O": 217}, "rms_displacement_along_one_axis_at_298_K_Å": {"Bi": 0.108, "Te": 0.102, "Se": 0.106, "O": 0.145}, "rms_displacement_along_one_axis_at_0_K_Å": {"Bi": 0.035, "Te": 0.036, "Se": 0.041, "O": 0.068}, "rms_displacement_by_axis_at_298_K_Å": {"Bi": {"a": 0.122, "b": 0.107, "c": 0.1}, "Te": {"a": 0.097, "b": 0.113, "c": 0.098}, "Se": {"a": 0.103, "b": 0.115, "c": 0.105}, "O": {"a": 0.147, "b": 0.155, "c": 0.138}}}, "structure": {"cell": {"a": 16.073, "b": 7.671, "c": 8.178, "beta": 112.18}, "sites": [["Bi", "8f", 0.184, 0.1519, 0.1485], ["Te", "8f", 0.1165, 0.4293, 0.4641], ["Se", "4e", 0, 0.9019, 0.25], ["O", "8f", 0.0146, 0.2195, 0.9253], ["O", "8f", 0.0916, 0.0226, 0.309], ["O", "8f", 0.1302, 0.3753, 0.2495], ["O", "8f", 0.1954, 0.2711, 0.6201], ["O", "8f", 0.2012, 0.3857, 0.0039]], "relaxed_in": "r²SCAN", "starting_structure": "a measured one from the Crystallography Open Database"}, "ground_state": {"method": "r²SCAN", "program": "dft", "energy_above_hull_meV_per_atom": 21, "magnetic_order": "none"}, "notes_on_the_results": {"notes": ["The zone's boundary is listed only where a wave doubles the cell. The softest mode there has 47% of its kinetic energy on Bi, 34% on Te and 19% on O, and moves the atoms mostly along b. O moves furthest.", "The remaining notes are on the crystal's structure and ground state.", "The ground state's band edges weren't searched for again with spin–orbit coupling, so its gap with that may be too wide.", "Without spin–orbit coupling, a wide gap in r²SCAN of an oxide of Bi is typically within about 10% of the measured edge of absorption."]}, "run_times": {"this_property": ["r²SCAN single point (30 atoms, 32 k-points): 42 s on 4 vCPUs (AMD EPYC).", "r²SCAN single point, 205 runs: from 15 s (30 atoms, 32 k-points) to 1.9 min (60 atoms, 16 k-points) on 16 vCPUs, summing to 2.7 h.", "r²SCAN DFPT permittivity and Born charges with their ground state (30 atoms, 3×3×3 k-mesh, further k-points of its own for the field's response): 34 s on 16 vCPUs (AMD EPYC).", "phonopy, phonon spectrum and thermal properties from given force constants (30 atoms): 37 s on 4 vCPUs (Intel Xeon).", "phonopy, phonon density of states from given force constants (30 atoms): 13 s on 4 vCPUs (Intel Xeon).", "phonopy, phonon dispersion from given force constants (30 atoms): 2 s on 4 vCPUs (Intel Xeon).", "Together these used 44 vCPU-hours."]}}